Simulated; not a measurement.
{"series": "Exchange of Me in MMe2(OiPr) with NH3, in the gas", "what_changes": "the central atom, M", "about": "These values are gathered from the members' own records, and the series may have further members that aren't given here. A pair of members is compared in the methods that have both. The methods disagree on it if two put it in opposite orders, each by more than any stated margin, and it's otherwise too close to tell if one is within that margin. Signs are counted likewise. A percentage is null where the mean size is within the margin. Agreement between methods doesn't show that they're right.", "quantities": [{"quantity": "the reaction's enthalpy at 298 K, in kJ/mol", "methods_and_checks": ["Single points, in Gaussian bases, on PBE0-D3(BJ) structures, with shared vibrational and spin–orbit terms. CCSD(T) is in a triple-zeta basis, with MP2's correction to quadruple zeta. A member may never have been made. The check that follows covers only the members that are marked as within it. On 30 measured exchange enthalpies (nearly all the mean, per ligand, of replacing all of a centre's halides, methyls or hydrides with HF or water), ωB97M-V is off by a mean of 5 kJ/mol (11%), and passes the marks that were set beforehand."], "members": [{"member": "AlMe2(OiPr)", "ωB97M-V": -91.7, "PBE0-D3(BJ)": -88.0, "r²SCAN-D4": -94.4, "ωB97M(2)": -92.7, "CCSD(T)": -94.8}, {"member": "GaMe2(OiPr)", "ωB97M-V": -49.4, "PBE0-D3(BJ)": -47.4, "r²SCAN-D4": -51.9, "ωB97M(2)": -51.9, "CCSD(T)": -52.1}, {"member": "InMe2(OiPr)", "ωB97M-V": -30.1, "PBE0-D3(BJ)": -27.7, "r²SCAN-D4": -33.0, "ωB97M(2)": -32.7, "CCSD(T)": -31.7}], "agreement": {"margin": 4.0, "all methods": {"on_each_member's_sign": {"agree": 3, "disagree": 0}, "on_each_pair's_order": {"agree": 3, "disagree": 0}}, "PBE0-D3(BJ) against ωB97M-V": {"on_each_member's_sign": {"agree": 3, "disagree": 0}, "on_each_pair's_order": {"agree": 3, "disagree": 0}, "mean_difference": 2.7, "mean_absolute_difference_as_percent_of_the_mean_size": 4.7, "mean_absolute_difference_in_changes_between_members_as_percent_of_their_mean_size": 2.8}, "r²SCAN-D4 against ωB97M-V": {"on_each_member's_sign": {"agree": 3, "disagree": 0}, "on_each_pair's_order": {"agree": 3, "disagree": 0}, "mean_difference": -2.7, "mean_absolute_difference_as_percent_of_the_mean_size": 4.7, "mean_absolute_difference_in_changes_between_members_as_percent_of_their_mean_size": 0.6}, "ωB97M(2) against ωB97M-V": {"on_each_member's_sign": {"agree": 3, "disagree": 0}, "on_each_pair's_order": {"agree": 3, "disagree": 0}, "mean_difference": -2.03, "mean_absolute_difference_as_percent_of_the_mean_size": 3.6, "mean_absolute_difference_in_changes_between_members_as_percent_of_their_mean_size": 2.6}, "CCSD(T) against ωB97M-V": {"on_each_member's_sign": {"agree": 3, "disagree": 0}, "on_each_pair's_order": {"agree": 3, "disagree": 0}, "mean_difference": -2.47, "mean_absolute_difference_as_percent_of_the_mean_size": 4.3, "mean_absolute_difference_in_changes_between_members_as_percent_of_their_mean_size": 2.4}}}, {"quantity": "the saddle point's enthalpy over the separate reactants at 298 K, in kJ/mol", "methods_and_checks": ["Single points, in Gaussian bases, on PBE0-D3(BJ) structures, with shared vibrational and spin–orbit terms. CCSD(T) is in a triple-zeta basis, with MP2's correction to quadruple zeta. A member may never have been made. The check that follows covers only the members that are marked as within it. A check on 9 measured activation energies (of β-hydride elimination from alkyls of B, Al and Ga, and of the decay of SiH4, Si2H6 and GeH4) missed its marks, as only 5 gave a saddle in PBE0. With ωB97M-V added for such saddles, 9 of the same cases give one, and ωB97M-V is off by a mean of 10 kJ/mol (6.3%), and most on Si2H6, whose saddle lies under its products. Its changes between like molecules are 83% off, and too few are clear for a verdict. Any complex of the two reactants isn't calculated here. Where a Lewis acid meets a base such as NH3 or H2O, the barrier from their complex can be higher by 100 kJ/mol or more."], "members": [{"member": "AlMe2(OiPr)", "ωB97M-V": 27.3, "PBE0-D3(BJ)": 13.0, "r²SCAN-D4": 5.9, "ωB97M(2)": 32.1, "CCSD(T)": 29.5}, {"member": "GaMe2(OiPr)", "ωB97M-V": 89.7, "PBE0-D3(BJ)": 76.7, "r²SCAN-D4": 70.4, "ωB97M(2)": 92.2, "CCSD(T)": 91.0}, {"member": "InMe2(OiPr)", "ωB97M-V": 86.5, "PBE0-D3(BJ)": 76.0, "r²SCAN-D4": 67.6, "ωB97M(2)": 89.2, "CCSD(T)": 89.9}], "agreement": {"margin": 4.0, "all methods": {"on_each_member's_sign": {"agree": 3, "disagree": 0}, "on_each_pair's_order": {"agree": 2, "disagree": 0, "too_close_to_tell": 1}}, "PBE0-D3(BJ) against ωB97M-V": {"on_each_member's_sign": {"agree": 3, "disagree": 0}, "on_each_pair's_order": {"agree": 2, "disagree": 0, "too_close_to_tell": 1}, "mean_difference": -12.6, "mean_absolute_difference_as_percent_of_the_mean_size": 18.6, "mean_absolute_difference_in_changes_between_members_as_percent_of_their_mean_size": 6.1}, "r²SCAN-D4 against ωB97M-V": {"on_each_member's_sign": {"agree": 3, "disagree": 0}, "on_each_pair's_order": {"agree": 2, "disagree": 0, "too_close_to_tell": 1}, "mean_difference": -19.9, "mean_absolute_difference_as_percent_of_the_mean_size": 29.3, "mean_absolute_difference_in_changes_between_members_as_percent_of_their_mean_size": 4.0}, "ωB97M(2) against ωB97M-V": {"on_each_member's_sign": {"agree": 3, "disagree": 0}, "on_each_pair's_order": {"agree": 2, "disagree": 0, "too_close_to_tell": 1}, "mean_difference": 3.33, "mean_absolute_difference_as_percent_of_the_mean_size": 4.9, "mean_absolute_difference_in_changes_between_members_as_percent_of_their_mean_size": 3.7}, "CCSD(T) against ωB97M-V": {"on_each_member's_sign": {"agree": 3, "disagree": 0}, "on_each_pair's_order": {"agree": 2, "disagree": 0, "too_close_to_tell": 1}, "mean_difference": 2.3, "mean_absolute_difference_as_percent_of_the_mean_size": 3.4, "mean_absolute_difference_in_changes_between_members_as_percent_of_their_mean_size": 3.4}}}]}